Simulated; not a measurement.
{"formula": "Sc6CP2Se3", "space_group": "C2/m", "property": "plasma frequency and Fermi velocity", "method": {"name": "r²SCAN", "program": "The DFT code and BoltzTraP2 26.3.1", "known_error": "In our tests on 28 metals, its plasma frequencies missed the measured ones by 13% in the median and were mostly too high, most of all in the magnets Fe and FeSn, at 1.7 and 2.6 times the measured."}, "notes": ["BoltzTraP2 interpolated the bands from 770 irreducible k-points. The sums over the Fermi surface are at 300 K, without spin–orbit coupling. The plasma frequency is Drude's, unscreened. All electrons are taken to have one mean free path λ, which isn't calculated. Correlations that make electrons heavier are left out."], "structure": {"cell": {"a": 16.459, "b": 3.688, "c": 7.584, "beta": 104.47}, "sites": [["Sc", "4i", 0.1446, 0, 0.0816], ["Sc", "4i", 0.1686, 0, 0.5711], ["Sc", "4i", 0.498, 0, 0.7913], ["C", "2a", 0, 0, 0], ["P", "4i", 0.3343, 0, 0.6694], ["Se", "2c", 0, 0, 0.5], ["Se", "4i", 0.3308, 0, 0.1641]], "relaxed_in": "r²SCAN", "starting_structure": "a calculated one from the Alexandria database"}, "values": {"plasma_frequency_eV": 3.49, "rms_fermi_velocity_1e5_m_per_s": 4.94, "resistivity_times_mean_free_path_1e-16_ohm_m2": 20.9, "lowest_plasma_frequency_eV": 2.79, "highest_plasma_frequency_eV": 4.04, "resistivity_times_mean_free_path_along_best_axis_1e-16_ohm_m2": 16.4, "resistivity_times_mean_free_path_along_worst_axis_1e-16_ohm_m2": 30.5}, "ground_state": {"method": "r²SCAN", "program": "dft", "energy_above_hull_meV_per_atom": 19, "magnetic_order": "none"}, "notes_on_the_results": {"notes": ["The plasma frequency is 4.04 eV along b, 3.52 at 29° from the normal to the ab plane and 2.79 at 7° from [10−1], with a root mean square of 3.49. On their own k-mesh, these sums have 0.35 states per eV and atom at the Fermi level.", "The resistivity times λ is 16.4 × 10⁻¹⁶ Ω m² along b, 20.1 at 31° from the normal to the ab plane and 30.5 at 9° from [10−1], with a harmonic mean of 20.9."]}, "run_times": {"this_property": ["r²SCAN single point with band energies, 5 runs (12 atoms, 240 k-points): from 13 s (bands at 112 k-points) to 27 s (bands at 770 k-points) on 16 vCPUs (AMD EPYC), summing to 87 s.", "BoltzTraP2, band interpolation and Boltzmann transport, 3 runs (12 atoms, 3 bands): from 2 s (112 irreducible k-points) to 5 s (770 irreducible k-points) on 4 vCPUs (AMD EPYC), summing to 9 s.", "Together these used 24 vCPU-minutes."]}}